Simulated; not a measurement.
{"formula": "SrCuAl2Si", "space_group": "I4mm", "property": "electric field gradients and quadrupole couplings", "method": {"name": "r²SCAN", "program": "dft", "known_error": "In our tests on 74 crystals, 83 quadrupole couplings of various elements lay typically 10% from the measured ones, and within 25% four times in five, though small ones can be far off."}, "notes": ["The gradients are for atoms at rest. Vzz is the tensor's principal value of largest size. A coupling is the size of eQVzz/h, for the isotope's tabulated quadrupole moment Q (Stone, IAEA, INDC(NDS)-0833, 2021)."], "caution": "Some of these results are doubtful; see the notes after them.", "values": {"sites": {"Sr": {"Vzz_1e21_V_per_m2": 3.28, "asymmetry": 0.0, "isotope": "87Sr", "quadrupole_coupling_size_MHz": 24.2, "highest_NQR_line_MHz": 4.04}, "Cu": {"Vzz_1e21_V_per_m2": -1.6, "asymmetry": 0.0, "Vzz_axis": "along c (towards a neighbouring Si)", "isotope": "63Cu", "quadrupole_coupling_size_MHz": 8.5, "highest_NQR_line_MHz": 4.25}, "Al": {"Vzz_1e21_V_per_m2": 1.75, "asymmetry": 0.77, "isotope": "27Al", "quadrupole_coupling_size_MHz": 6.2, "highest_NQR_line_MHz": 1.7}, "Si": {"Vzz_1e21_V_per_m2": -1.13, "asymmetry": 0.0}}}, "structure": {"cell": {"a": 4.167, "c": 10.958}, "sites": [["Sr", "2a", 0, 0, 0], ["Cu", "2a", 0, 0, 0.3776], ["Al", "4b", 0, 0.5, 0.2514], ["Si", "2a", 0, 0, 0.6016]], "relaxed_in": "r²SCAN", "starting_structure": "a calculated one, made by putting other elements into a structure from the Materials Project or the Crystallography Open Database and relaxing it with the learned potential PET-OMat"}, "ground_state": {"method": "r²SCAN", "program": "dft", "energy_above_hull_meV_per_atom": 0, "magnetic_order": "none"}, "notes_on_the_results": {"notes": ["By Löwdin's projections, Cu's d orbitals hold 9.70 electrons, and dxy + dx²−y² − (dxz + dyz)/2 − dz² is +0.01, with z along the axis of Vzz. These counts move charge from anions to cations, so they compare only between sites with like neighbours, and to about 0.03 electron. A positive imbalance makes Vzz more positive, but uneven p orbitals, which aren't counted, often outweigh it.", "At Sr, Al and Si, a coarser mesh of k-points may change the gradient by up to a quarter, or by 0.04 × 10²¹ V/m² where it is small."]}, "run_times": {"this_property": ["r²SCAN single point with electric field gradients, 2 runs (5 atoms): 18 s (1,944 k-points) and 34 s (4,000 k-points) on 4 vCPUs (AMD EPYC).", "r²SCAN single point (5 atoms, 864 k-points): 13 s on 4 vCPUs (AMD EPYC).", "Together these used 4.3 vCPU-minutes."]}}